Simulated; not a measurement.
{"material": "amorphous Zr₀.₆Hf₀.₄O₁.₂₂N₀.₅₂ on GaN", "family": "amorphous insulators on GaN and silicon carbide", "design": {"channel": "GaN", "host": "Zr", "guest": "Hf", "share": 0.4, "nitrogen": 0.3}, "what": "one periodic stack of amorphous Zr₀.₆Hf₀.₄O₁.₂₂N₀.₅₂ and GaN(0001), with two interfaces", "formula": "Ga120Hf16Zr24H18N144O53", "method": "Quenched from the melt with the learned potential PET-MAD, and partly relaxed in r²SCAN with the channel's inner planes held. The barriers use this stack's line-up, HSE06 edges for the channel, and dielectric-dependent PBE0 edges for the vibrating glass. The channel is two mirrored halves, whose backs are capped with hydrogen and face each other across a gap.", "check_against_measurements": {"summary": "Barriers for holes were compared with 18 photoemission values from three groups, mostly of simple oxides on GaN. A change of insulator within one group's values was 0.63 eV off, against 1.03 eV for predicting no change, but among the metal oxides alone it was hardly better than predicting no change. Barriers for electrons failed the same check (1.6 eV off, no better than no change), and oxynitrides, the interface's own dipole and the other properties are unchecked.", "properties": {"barrier for holes": {"bar": "missed, with an error in a change of 0.63 eV, where 0.5 was allowed and predicting no change gives 1.03", "least_change_taken_as_resolved": "0.65 eV"}}, "failed": {"barrier for electrons": "an error in a change of 1.63 eV, against a bar of 0.50 and 1.60 for predicting no change"}}, "known_limit": "Against 12 measured cases on GaN and SiC, ten of this method's conduction edges were within about 0.8 eV, as often high as low. MgO's was about 3 eV too low, and that of an oxide of Al and Ti 1.5 eV too high. So a change in the barrier for electrons between insulators was no better than predicting none.", "caveats": ["By our own rule, a cell is partly crystallised if its cations' strongest Bragg peak is over half a perfect crystal's. Glassy ones have 0.15 to 0.4 of it, and some lie between.", "The hybrid's gaps of these glasses can miss those of real films by about 2 eV either way. Silica's is 9.9 eV against a measured 8.9 (Afanas'ev and Stesmans, 2000), and MgO's barriers on GaN are 2.3 eV for holes and 0.1 for electrons, against a measured 1.2 and 2.8 (Supardan and colleagues, 2019)."], "against_photoemission": "This very pair wasn't compared. In the check's ZrO₂ on GaN, the insulator's conduction edge over the channel's valence edge is 0.32 eV below one group's measured value, and the barrier for holes is 0.75 eV above one group's measured value. Nitrogen moves the valence edge, and this design may miss by another amount.", "quench_ps": 13.8, "partly_crystallised": false, "strongest_bragg_peak_of_the_cations": 0.318, "barriers_ev": {"electrons": 0.982, "holes": -0.197}, "r2scan_gap_at_one_k_point_ev": 1.881, "largest_force_left_ev_angstrom": 0.48, "structure_from_learned_potential": {"lattice_angstrom": [[9.567, 5.524, 0.0], [-9.567, 5.524, 0.0], [0.0, 0.0, 45.251]], "sites_fractional": [["Ga", 0.9984, 0.4948, 0.62], ["Ga", 0.1606, 0.8293, 0.6187], ["Ga", 0.9969, 0.9996, 0.6201], ["Ga", 0.1614, 0.3298, 0.6206], ["Ga", 0.3281, 0.6649, 0.6197], ["Ga", 0.332, 0.1678, 0.6196], ["Ga", 0.4961, 0.5004, 0.6205], ["Ga", 0.6646, 0.8324, 0.6179], ["Ga", 0.4913, 0.996, 0.6195], ["Ga", 0.6636, 0.3324, 0.6188], ["Ga", 0.8275, 0.6648, 0.6214], ["Ga", 0.8297, 0.1666, 0.6179], ["N", 0.162, 0.6641, 0.6051], ["N", 0.3269, 0.9986, 0.6058], ["N", 0.1641, 0.1651, 0.6063], ["N", 0.3281, 0.4966, 0.6059], ["N", 0.4966, 0.8324, 0.606], ["N", 0.4975, 0.3339, 0.6055], ["N", 0.6639, 0.6645, 0.6056], ["N", 0.8321, 0.0006, 0.6052], ["N", 0.6604, 0.1632, 0.6057], ["N", 0.8312, 0.4999, 0.6065], ["N", 0.9934, 0.8314, 0.6066], ["N", 0.9977, 0.33, 0.6051], ["Ga", 0.1662, 0.6661, 0.5624], ["Ga", 0.3325, 0.0, 0.5625], ["Ga", 0.1664, 0.1668, 0.5628], ["Ga", 0.3327, 0.4993, 0.5628], ["Ga", 0.4993, 0.833, 0.5625], ["Ga", 0.4996, 0.3337, 0.5625], ["Ga", 0.6666, 0.6657, 0.5625], ["Ga", 0.8337, 0.0003, 0.5622], ["Ga", 0.6658, 0.1662, 0.5624], ["Ga", 0.8334, 0.5005, 0.563], ["Ga", 0.9987, 0.8329, 0.5629], ["Ga", 0.0005, 0.3333, 0.5623], ["N", 0.0, 0.5, 0.5485], ["N", 0.1667, 0.8333, 0.5485], ["N", 0.0, 0.0, 0.5485], ["N", 0.1667, 0.3333, 0.5485], ["N", 0.3333, 0.6667, 0.5485], ["N", 0.3333, 0.1667, 0.5485], ["N", 0.5, 0.5, 0.5485], ["N", 0.6667, 0.8333, 0.5485], ["N", 0.5, 0.0, 0.5485], ["N", 0.6667, 0.3333, 0.5485], ["N", 0.8333, 0.6667, 0.5485], ["N", 0.8333, 0.1667, 0.5485], ["Ga", 0.0, 0.5, 0.5053], ["Ga", 0.1667, 0.8333, 0.5053], ["Ga", 0.0, 0.0, 0.5053], ["Ga", 0.1667, 0.3333, 0.5053], ["Ga", 0.3333, 0.6667, 0.5053], ["Ga", 0.3333, 0.1667, 0.5053], ["Ga", 0.5, 0.5, 0.5053], ["Ga", 0.6667, 0.8333, 0.5053], ["Ga", 0.5, 0.0, 0.5053], ["Ga", 0.6667, 0.3333, 0.5053], ["Ga", 0.8333, 0.6667, 0.5053], ["Ga", 0.8333, 0.1667, 0.5053], ["N", 0.1667, 0.6667, 0.4911], ["N", 0.3333, 1.0, 0.4911], ["N", 0.1667, 0.1667, 0.4911], ["N", 0.3333, 0.5, 0.4911], ["N", 0.5, 0.8333, 0.4911], ["N", 0.5, 0.3333, 0.4911], ["N", 0.6667, 0.6667, 0.4911], ["N", 0.8333, 1.0, 0.4911], ["N", 0.6667, 0.1667, 0.4911], ["N", 0.8333, 0.5, 0.4911], ["N", 0.0, 0.8333, 0.4911], ["N", 1.0, 0.3333, 0.4911], ["Ga", 0.1667, 0.6667, 0.4479], ["Ga", 0.3333, 1.0, 0.4479], ["Ga", 0.1667, 0.1667, 0.4479], ["Ga", 0.3333, 0.5, 0.4479], ["Ga", 0.5, 0.8333, 0.4479], ["Ga", 0.5, 0.3333, 0.4479], ["Ga", 0.6667, 0.6667, 0.4479], ["Ga", 0.8333, 1.0, 0.4479], ["Ga", 0.6667, 0.1667, 0.4479], ["Ga", 0.8333, 0.5, 0.4479], ["Ga", 0.0, 0.8333, 0.4479], ["Ga", 1.0, 0.3333, 0.4479], ["N", 0.0, 0.5, 0.4337], ["N", 0.1667, 0.8333, 0.4337], ["N", 0.0, 0.0, 0.4337], ["N", 0.1667, 0.3333, 0.4337], ["N", 0.3333, 0.6667, 0.4337], ["N", 0.3333, 0.1667, 0.4337], ["N", 0.5, 0.5, 0.4337], ["N", 0.6667, 0.8333, 0.4337], ["N", 0.5, 0.0, 0.4337], ["N", 0.6667, 0.3333, 0.4337], ["N", 0.8333, 0.6667, 0.4337], ["N", 0.8333, 0.1667, 0.4337], ["Ga", 0.0, 0.5, 0.3905], ["Ga", 0.1667, 0.8333, 0.3905], ["Ga", 0.0, 0.0, 0.3905], ["Ga", 0.1667, 0.3333, 0.3905], ["Ga", 0.3333, 0.6667, 0.3905], ["Ga", 0.3333, 0.1667, 0.3905], ["Ga", 0.5, 0.5, 0.3905], ["Ga", 0.6667, 0.8333, 0.3905], ["Ga", 0.5, 0.0, 0.3905], ["Ga", 0.6667, 0.3333, 0.3905], ["Ga", 0.8333, 0.6667, 0.3905], ["Ga", 0.8333, 0.1667, 0.3905], ["N", 0.1667, 0.6667, 0.3763], ["N", 0.3333, 1.0, 0.3763], ["N", 0.1667, 0.1667, 0.3763], ["N", 0.3333, 0.5, 0.3763], ["N", 0.5, 0.8333, 0.3763], ["N", 0.5, 0.3333, 0.3763], ["N", 0.6667, 0.6667, 0.3763], ["N", 0.8333, 1.0, 0.3763], ["N", 0.6667, 0.1667, 0.3763], ["N", 0.8333, 0.5, 0.3763], ["N", 0.0, 0.8333, 0.3763], ["N", 1.0, 0.3333, 0.3763], ["H", 0.3333, 1.0, 0.3538], ["H", 0.1667, 0.1667, 0.3538], ["H", 0.3333, 0.5, 0.3538], ["H", 0.5, 0.8333, 0.3538], ["H", 0.6667, 0.6667, 0.3538], ["H", 0.6667, 0.1667, 0.3538], ["H", 0.8333, 0.5, 0.3538], ["H", 0.0, 0.8333, 0.3538], ["H", 1.0, 0.3333, 0.3538], ["Ga", 0.9982, 0.4992, 0.0009], ["Ga", 0.1624, 0.8295, 0.0018], ["Ga", 0.0006, 0.9996, 0.0001], ["Ga", 0.1613, 0.3324, 0.0026], ["Ga", 0.3366, 0.6706, 0.0069], ["Ga", 0.3334, 0.1726, 0.0017], ["Ga", 0.4968, 0.5026, 0.9966], ["Ga", 0.6688, 0.8357, 0.9958], ["Ga", 0.5058, 0.015, 0.9924], ["Ga", 0.6679, 0.3417, 0.0014], ["Ga", 0.8325, 0.6698, 0.0013], ["Ga", 0.8316, 0.1675, 0.0026], ["N", 0.1666, 0.6653, 0.0148], ["N", 0.3348, 0.0014, 0.0115], ["N", 0.1646, 0.1673, 0.0151], ["N", 0.3321, 0.501, 0.0144], ["N", 0.5029, 0.8432, 0.0108], ["N", 0.4984, 0.3394, 0.0143], ["N", 0.6626, 0.668, 0.013], ["N", 0.8327, 0.9986, 0.0136], ["N", 0.6641, 0.1704, 0.0137], ["N", 0.8366, 0.5054, 0.015], ["N", 0.9992, 0.8339, 0.0154], ["N", 0.9974, 0.3351, 0.0156], ["Ga", 0.1653, 0.6661, 0.0586], ["Ga", 0.3351, 0.0005, 0.0563], ["Ga", 0.166, 0.1658, 0.058], ["Ga", 0.3341, 0.4988, 0.0581], ["Ga", 0.5036, 0.8379, 0.0566], ["Ga", 0.5, 0.3349, 0.0574], ["Ga", 0.6655, 0.6668, 0.0565], ["Ga", 0.8333, 0.9989, 0.057], ["Ga", 0.6653, 0.1667, 0.057], ["Ga", 0.8337, 0.5007, 0.0579], ["Ga", 0.9995, 0.8335, 0.058], ["Ga", 0.9995, 0.3336, 0.0584], ["N", 0.0, 0.5, 0.0715], ["N", 0.1667, 0.8333, 0.0715], ["N", 0.0, 0.0, 0.0715], ["N", 0.1667, 0.3333, 0.0715], ["N", 0.3333, 0.6667, 0.0715], ["N", 0.3333, 0.1667, 0.0715], ["N", 0.5, 0.5, 0.0715], ["N", 0.6667, 0.8333, 0.0715], ["N", 0.5, 0.0, 0.0715], ["N", 0.6667, 0.3333, 0.0715], ["N", 0.8333, 0.6667, 0.0715], ["N", 0.8333, 0.1667, 0.0715], ["Ga", 0.0, 0.5, 0.1148], ["Ga", 0.1667, 0.8333, 0.1148], ["Ga", 0.0, 0.0, 0.1148], ["Ga", 0.1667, 0.3333, 0.1148], ["Ga", 0.3333, 0.6667, 0.1148], ["Ga", 0.3333, 0.1667, 0.1148], ["Ga", 0.5, 0.5, 0.1148], ["Ga", 0.6667, 0.8333, 0.1148], ["Ga", 0.5, 0.0, 0.1148], ["Ga", 0.6667, 0.3333, 0.1148], ["Ga", 0.8333, 0.6667, 0.1148], ["Ga", 0.8333, 0.1667, 0.1148], ["N", 0.1667, 0.6667, 0.1289], ["N", 0.3333, 1.0, 0.1289], ["N", 0.1667, 0.1667, 0.1289], ["N", 0.3333, 0.5, 0.1289], ["N", 0.5, 0.8333, 0.1289], ["N", 0.5, 0.3333, 0.1289], ["N", 0.6667, 0.6667, 0.1289], ["N", 0.8333, 1.0, 0.1289], ["N", 0.6667, 0.1667, 0.1289], ["N", 0.8333, 0.5, 0.1289], ["N", 0.0, 0.8333, 0.1289], ["N", 1.0, 0.3333, 0.1289], ["Ga", 0.1667, 0.6667, 0.1722], ["Ga", 0.3333, 1.0, 0.1722], ["Ga", 0.1667, 0.1667, 0.1722], ["Ga", 0.3333, 0.5, 0.1722], ["Ga", 0.5, 0.8333, 0.1722], ["Ga", 0.5, 0.3333, 0.1722], ["Ga", 0.6667, 0.6667, 0.1722], ["Ga", 0.8333, 1.0, 0.1722], ["Ga", 0.6667, 0.1667, 0.1722], ["Ga", 0.8333, 0.5, 0.1722], ["Ga", 0.0, 0.8333, 0.1722], ["Ga", 1.0, 0.3333, 0.1722], ["N", 0.0, 0.5, 0.1863], ["N", 0.1667, 0.8333, 0.1863], ["N", 0.0, 0.0, 0.1863], ["N", 0.1667, 0.3333, 0.1863], ["N", 0.3333, 0.6667, 0.1863], ["N", 0.3333, 0.1667, 0.1863], ["N", 0.5, 0.5, 0.1863], ["N", 0.6667, 0.8333, 0.1863], ["N", 0.5, 0.0, 0.1863], ["N", 0.6667, 0.3333, 0.1863], ["N", 0.8333, 0.6667, 0.1863], ["N", 0.8333, 0.1667, 0.1863], ["Ga", 0.0, 0.5, 0.2296], ["Ga", 0.1667, 0.8333, 0.2296], ["Ga", 0.0, 0.0, 0.2296], ["Ga", 0.1667, 0.3333, 0.2296], ["Ga", 0.3333, 0.6667, 0.2296], ["Ga", 0.3333, 0.1667, 0.2296], ["Ga", 0.5, 0.5, 0.2296], ["Ga", 0.6667, 0.8333, 0.2296], ["Ga", 0.5, 0.0, 0.2296], ["Ga", 0.6667, 0.3333, 0.2296], ["Ga", 0.8333, 0.6667, 0.2296], ["Ga", 0.8333, 0.1667, 0.2296], ["N", 0.1667, 0.6667, 0.2437], ["N", 0.3333, 1.0, 0.2437], ["N", 0.1667, 0.1667, 0.2437], ["N", 0.3333, 0.5, 0.2437], ["N", 0.5, 0.8333, 0.2437], ["N", 0.5, 0.3333, 0.2437], ["N", 0.6667, 0.6667, 0.2437], ["N", 0.8333, 1.0, 0.2437], ["N", 0.6667, 0.1667, 0.2437], ["N", 0.8333, 0.5, 0.2437], ["N", 0.0, 0.8333, 0.2437], ["N", 1.0, 0.3333, 0.2437], ["H", 0.3333, 1.0, 0.2663], ["H", 0.1667, 0.1667, 0.2663], ["H", 0.3333, 0.5, 0.2663], ["H", 0.5, 0.8333, 0.2663], ["H", 0.6667, 0.6667, 0.2663], ["H", 0.6667, 0.1667, 0.2663], ["H", 0.8333, 0.5, 0.2663], ["H", 0.0, 0.8333, 0.2663], ["H", 1.0, 0.3333, 0.2663], ["Hf", 0.97, 0.3421, 0.6962], ["Zr", 0.8522, 0.0574, 0.7519], ["Zr", 0.5357, 0.0639, 0.867], ["O", 0.1553, 0.4583, 0.7155], ["Hf", 0.6631, 0.6578, 0.9359], ["O", 0.1596, 0.7236, 0.7111], ["Zr", 0.6109, 0.6122, 0.8052], ["Zr", 0.8086, 0.7143, 0.8667], ["Hf", 0.307, 0.5032, 0.6836], ["O", 0.1295, 0.7989, 0.7709], ["O", 0.1372, 0.7993, 0.9611], ["O", 0.6418, 0.5108, 0.7137], ["O", 0.2463, 0.5967, 0.846], ["O", 0.3363, 0.3327, 0.7093], ["O", 0.9991, 0.4953, 0.9591], ["O", 0.0981, 0.8171, 0.9083], ["Zr", 0.6315, 0.1447, 0.6854], ["O", 0.3182, 0.977, 0.8692], ["O", 0.1578, 0.777, 0.8301], ["O", 0.3778, 0.4829, 0.8747], ["O", 0.3416, 0.746, 0.8913], ["O", 0.6934, 0.8407, 0.6583], ["O", 0.3357, 0.1816, 0.6613], ["N", 0.7272, 0.8587, 0.7167], ["Zr", 0.4119, 0.4161, 0.7551], ["N", 0.2058, 0.0082, 0.714], ["Zr", 0.9321, 0.9643, 0.8173], ["N", 0.6388, 0.9581, 0.7681], ["Zr", 0.6022, 0.2908, 0.8081], ["O", 0.4461, 0.9162, 0.8321], ["N", 0.7285, 0.2726, 0.7725], ["O", 0.9391, 0.6322, 0.8575], ["O", 0.147, 0.3256, 0.9619], ["Zr", 0.9828, 0.6262, 0.6825], ["Zr", 0.1391, 0.9833, 0.7597], ["O", 0.3201, 0.6939, 0.7614], ["Hf", 0.3078, 0.3357, 0.9359], ["N", 0.6159, 0.2754, 0.8763], ["Zr", 0.2921, 0.9062, 0.693], ["N", 0.1412, 0.0176, 0.8067], ["O", 0.0318, 0.9873, 0.96], ["Hf", 0.0288, 0.0964, 0.8846], ["N", 0.8257, 0.738, 0.8148], ["Hf", 0.2403, 0.2357, 0.811], ["N", 0.9893, 0.4755, 0.6613], ["N", 0.5152, 0.7192, 0.8236], ["O", 0.6418, 0.3097, 0.6599], ["Hf", 0.5065, 0.346, 0.6856], ["O", 0.1899, 0.129, 0.9093], ["O", 0.4664, 0.6265, 0.7104], ["Hf", 0.1503, 0.4079, 0.8659], ["Hf", 0.4622, 0.6917, 0.8694], ["Hf", 0.6239, 0.9461, 0.8137], ["N", 0.9264, 0.1483, 0.7923], ["Hf", 0.9814, 0.3212, 0.9352], ["O", 0.2636, 0.2095, 0.7644], ["Zr", 0.567, 0.0981, 0.752], ["O", 0.4342, 0.0769, 0.7849], ["O", 0.8145, 0.1613, 0.6595], ["N", 0.6753, 0.8362, 0.9533], ["O", 0.8957, 0.1216, 0.9108], ["N", 0.5657, 0.2332, 0.7174], ["Hf", 0.2934, 0.5999, 0.8017], ["N", 0.4978, 0.5074, 0.6623], ["Zr", 0.169, 0.143, 0.6904], ["Zr", 0.7351, 0.428, 0.7441], ["O", 0.6727, 0.3839, 0.962], ["O", 0.4634, 0.3243, 0.9127], ["Zr", 0.4725, 0.3515, 0.8683], ["O", 0.841, 0.1718, 0.9619], ["Zr", 0.6966, 0.0092, 0.9324], ["O", 0.0396, 0.5531, 0.8997], ["O", 0.1487, 0.3536, 0.9082], ["N", 0.7772, 0.1456, 0.7149], ["Zr", 0.604, 0.2585, 0.9296], ["O", 0.3235, 0.1803, 0.96], ["N", 0.916, 0.4766, 0.7178], ["O", 0.3186, 0.6539, 0.6598], ["O", 0.0045, 0.1403, 0.7128], ["O", 0.8344, 0.6746, 0.96], ["N", 0.9558, 0.9133, 0.8643], ["O", 0.6162, 0.5153, 0.8453], ["O", 0.8917, 0.5869, 0.7671], ["Zr", 0.8448, 0.4222, 0.873], ["N", 0.1289, 0.2258, 0.8487], ["Zr", 0.0904, 0.6081, 0.7506], ["O", 0.8255, 0.6614, 0.6642], ["Hf", 0.9745, 0.6427, 0.9343], ["O", 0.5508, 0.6448, 0.7645], ["N", 0.9513, 0.3461, 0.8524], ["Zr", 0.1808, 0.9876, 0.9398], ["O", 0.6355, 0.7077, 0.8924], ["O", 0.9987, 0.0178, 0.6618], ["N", 0.4756, 0.5108, 0.9544], ["O", 0.4697, 0.9361, 0.7181], ["O", 0.6667, 0.147, 0.8272], ["Hf", 0.9012, 0.3134, 0.8069], ["Zr", 0.9629, 0.6506, 0.8098], ["O", 0.1465, 0.8132, 0.6596], ["Zr", 0.5237, 0.7863, 0.7401], ["N", 0.5438, 0.0642, 0.9497], ["Hf", 0.1763, 0.7479, 0.8753], ["O", 0.1545, 0.3214, 0.6626], ["O", 0.8002, 0.603, 0.9068], ["N", 0.0704, 0.505, 0.7916], ["N", 0.576, 0.4206, 0.7773], ["O", 0.6101, 0.9701, 0.8909], ["N", 0.401, 0.2194, 0.8311], ["N", 0.3305, 0.443, 0.795], ["O", 0.772, 0.9635, 0.8386], ["Hf", 0.8291, 0.0085, 0.6851], ["O", 0.4682, 0.9958, 0.6608], ["Zr", 0.6582, 0.6785, 0.6887], ["Zr", 0.2976, 0.9836, 0.8221], ["O", 0.8026, 0.437, 0.8218], ["O", 0.9446, 0.9402, 0.7631], ["O", 0.8086, 0.3186, 0.9156]]}, "structure_after_r2scan": {"lattice_angstrom": [[9.567, 5.524, 0.0], [-9.567, 5.524, 0.0], [0.0, 0.0, 45.251]], "sites_fractional": [["Ga", 0.0034, 0.4983, 0.6209], ["Ga", 0.1677, 0.8333, 0.619], ["Ga", 0.0036, 0.0027, 0.6202], ["Ga", 0.1676, 0.3325, 0.621], ["Ga", 0.3348, 0.6679, 0.6205], ["Ga", 0.3397, 0.1711, 0.6196], ["Ga", 0.5033, 0.5037, 0.621], ["Ga", 0.6723, 0.8365, 0.6189], ["Ga", 0.4986, 0.9997, 0.6194], ["Ga", 0.6694, 0.3338, 0.6187], ["Ga", 0.834, 0.6683, 0.6217], ["Ga", 0.8346, 0.1674, 0.6183], ["N", 0.1683, 0.6669, 0.6056], ["N", 0.3335, 0.0015, 0.6057], ["N", 0.1708, 0.1683, 0.6062], ["N", 0.334, 0.4996, 0.6063], ["N", 0.5031, 0.8349, 0.6063], ["N", 0.504, 0.3371, 0.6055], ["N", 0.6704, 0.6685, 0.6058], ["N", 0.8386, 0.0031, 0.6051], ["N", 0.6666, 0.1656, 0.6053], ["N", 0.8365, 0.5027, 0.6066], ["N", 0.9998, 0.8341, 0.6066], ["N", 0.0026, 0.3328, 0.6058], ["Ga", 0.1669, 0.6662, 0.5628], ["Ga", 0.3332, 0.0004, 0.5625], ["Ga", 0.1672, 0.1673, 0.563], ["Ga", 0.3333, 0.4997, 0.5632], ["Ga", 0.5001, 0.8332, 0.5629], ["Ga", 0.5004, 0.3343, 0.5627], ["Ga", 0.6673, 0.6663, 0.5629], ["Ga", 0.8342, 0.0004, 0.5624], ["Ga", 0.6664, 0.1664, 0.5623], ["Ga", 0.8342, 0.501, 0.5632], ["Ga", 0.9993, 0.8331, 0.5631], ["Ga", 0.001, 0.3338, 0.5627], ["N", 0.0, 0.5, 0.5485], ["N", 0.1667, 0.8333, 0.5485], ["N", 0.0, 0.0, 0.5485], ["N", 0.1667, 0.3333, 0.5485], ["N", 0.3333, 0.6667, 0.5485], ["N", 0.3333, 0.1667, 0.5485], ["N", 0.5, 0.5, 0.5485], ["N", 0.6667, 0.8333, 0.5485], ["N", 0.5, 0.0, 0.5485], ["N", 0.6667, 0.3333, 0.5485], ["N", 0.8333, 0.6667, 0.5485], ["N", 0.8333, 0.1667, 0.5485], ["Ga", 0.0, 0.5, 0.5053], ["Ga", 0.1667, 0.8333, 0.5053], ["Ga", 0.0, 0.0, 0.5053], ["Ga", 0.1667, 0.3333, 0.5053], ["Ga", 0.3333, 0.6667, 0.5053], ["Ga", 0.3333, 0.1667, 0.5053], ["Ga", 0.5, 0.5, 0.5053], ["Ga", 0.6667, 0.8333, 0.5053], ["Ga", 0.5, 0.0, 0.5053], ["Ga", 0.6667, 0.3333, 0.5053], ["Ga", 0.8333, 0.6667, 0.5053], ["Ga", 0.8333, 0.1667, 0.5053], ["N", 0.1667, 0.6667, 0.4911], ["N", 0.3333, 1.0, 0.4911], ["N", 0.1667, 0.1667, 0.4911], ["N", 0.3333, 0.5, 0.4911], ["N", 0.5, 0.8333, 0.4911], ["N", 0.5, 0.3333, 0.4911], ["N", 0.6667, 0.6667, 0.4911], ["N", 0.8333, 1.0, 0.4911], ["N", 0.6667, 0.1667, 0.4911], ["N", 0.8333, 0.5, 0.4911], ["N", 0.0, 0.8333, 0.4911], ["N", 1.0, 0.3333, 0.4911], ["Ga", 0.1667, 0.6667, 0.4479], ["Ga", 0.3333, 1.0, 0.4479], ["Ga", 0.1667, 0.1667, 0.4479], ["Ga", 0.3333, 0.5, 0.4479], ["Ga", 0.5, 0.8333, 0.4479], ["Ga", 0.5, 0.3333, 0.4479], ["Ga", 0.6667, 0.6667, 0.4479], ["Ga", 0.8333, 1.0, 0.4479], ["Ga", 0.6667, 0.1667, 0.4479], ["Ga", 0.8333, 0.5, 0.4479], ["Ga", 0.0, 0.8333, 0.4479], ["Ga", 1.0, 0.3333, 0.4479], ["N", 0.0, 0.5, 0.4337], ["N", 0.1667, 0.8333, 0.4337], ["N", 0.0, 0.0, 0.4337], ["N", 0.1667, 0.3333, 0.4337], ["N", 0.3333, 0.6667, 0.4337], ["N", 0.3333, 0.1667, 0.4337], ["N", 0.5, 0.5, 0.4337], ["N", 0.6667, 0.8333, 0.4337], ["N", 0.5, 0.0, 0.4337], ["N", 0.6667, 0.3333, 0.4337], ["N", 0.8333, 0.6667, 0.4337], ["N", 0.8333, 0.1667, 0.4337], ["Ga", 0.0, 0.5, 0.3905], ["Ga", 0.1667, 0.8333, 0.3905], ["Ga", 0.0, 0.0, 0.3905], ["Ga", 0.1667, 0.3333, 0.3905], ["Ga", 0.3333, 0.6667, 0.3905], ["Ga", 0.3333, 0.1667, 0.3905], ["Ga", 0.5, 0.5, 0.3905], ["Ga", 0.6667, 0.8333, 0.3905], ["Ga", 0.5, 0.0, 0.3905], ["Ga", 0.6667, 0.3333, 0.3905], ["Ga", 0.8333, 0.6667, 0.3905], ["Ga", 0.8333, 0.1667, 0.3905], ["N", 0.1667, 0.6667, 0.3763], ["N", 0.3333, 1.0, 0.3763], ["N", 0.1667, 0.1667, 0.3763], ["N", 0.3333, 0.5, 0.3763], ["N", 0.5, 0.8333, 0.3763], ["N", 0.5, 0.3333, 0.3763], ["N", 0.6667, 0.6667, 0.3763], ["N", 0.8333, 1.0, 0.3763], ["N", 0.6667, 0.1667, 0.3763], ["N", 0.8333, 0.5, 0.3763], ["N", 0.0, 0.8333, 0.3763], ["N", 1.0, 0.3333, 0.3763], ["H", 0.3333, 1.0, 0.3538], ["H", 0.1667, 0.1667, 0.3538], ["H", 0.3333, 0.5, 0.3538], ["H", 0.5, 0.8333, 0.3538], ["H", 0.6667, 0.6667, 0.3538], ["H", 0.6667, 0.1667, 0.3538], ["H", 0.8333, 0.5, 0.3538], ["H", 0.0, 0.8333, 0.3538], ["H", 1.0, 0.3333, 0.3538], ["Ga", 0.9963, 0.496, 0.002], ["Ga", 0.1613, 0.8284, 0.0012], ["Ga", 0.9994, 0.9982, 0.9999], ["Ga", 0.1598, 0.3305, 0.0022], ["Ga", 0.3355, 0.669, 0.0062], ["Ga", 0.3316, 0.1688, 0.0004], ["Ga", 0.4959, 0.5009, 0.9967], ["Ga", 0.6683, 0.8361, 0.9951], ["Ga", 0.5051, 0.0126, 0.9919], ["Ga", 0.6677, 0.34, 0.0001], ["Ga", 0.8318, 0.6693, 0.002], ["Ga", 0.8313, 0.1656, 0.0013], ["N", 0.1658, 0.6641, 0.0149], ["N", 0.3341, 0.9995, 0.0116], ["N", 0.1647, 0.166, 0.0149], ["N", 0.3308, 0.4995, 0.0145], ["N", 0.5019, 0.8414, 0.0109], ["N", 0.4974, 0.3362, 0.0138], ["N", 0.6614, 0.6677, 0.0131], ["N", 0.832, 0.9974, 0.0136], ["N", 0.6644, 0.1695, 0.0133], ["N", 0.8342, 0.5035, 0.0153], ["N", 0.999, 0.8332, 0.0157], ["N", 0.996, 0.3318, 0.0159], ["Ga", 0.1655, 0.6663, 0.0583], ["Ga", 0.3351, 0.0005, 0.0559], ["Ga", 0.1662, 0.1657, 0.0575], ["Ga", 0.3338, 0.4987, 0.0578], ["Ga", 0.5034, 0.8378, 0.0561], ["Ga", 0.4998, 0.3343, 0.0568], ["Ga", 0.6651, 0.667, 0.0563], ["Ga", 0.8332, 0.9989, 0.0567], ["Ga", 0.6655, 0.1668, 0.0564], ["Ga", 0.8328, 0.5002, 0.0578], ["Ga", 0.9995, 0.8336, 0.0579], ["Ga", 0.9991, 0.3327, 0.0582], ["N", 0.0, 0.5, 0.0715], ["N", 0.1667, 0.8333, 0.0715], ["N", 0.0, 0.0, 0.0715], ["N", 0.1667, 0.3333, 0.0715], ["N", 0.3333, 0.6667, 0.0715], ["N", 0.3333, 0.1667, 0.0715], ["N", 0.5, 0.5, 0.0715], ["N", 0.6667, 0.8333, 0.0715], ["N", 0.5, 0.0, 0.0715], ["N", 0.6667, 0.3333, 0.0715], ["N", 0.8333, 0.6667, 0.0715], ["N", 0.8333, 0.1667, 0.0715], ["Ga", 0.0, 0.5, 0.1148], ["Ga", 0.1667, 0.8333, 0.1148], ["Ga", 0.0, 0.0, 0.1148], ["Ga", 0.1667, 0.3333, 0.1148], ["Ga", 0.3333, 0.6667, 0.1148], ["Ga", 0.3333, 0.1667, 0.1148], ["Ga", 0.5, 0.5, 0.1148], ["Ga", 0.6667, 0.8333, 0.1148], ["Ga", 0.5, 0.0, 0.1148], ["Ga", 0.6667, 0.3333, 0.1148], ["Ga", 0.8333, 0.6667, 0.1148], ["Ga", 0.8333, 0.1667, 0.1148], ["N", 0.1667, 0.6667, 0.1289], ["N", 0.3333, 1.0, 0.1289], ["N", 0.1667, 0.1667, 0.1289], ["N", 0.3333, 0.5, 0.1289], ["N", 0.5, 0.8333, 0.1289], ["N", 0.5, 0.3333, 0.1289], ["N", 0.6667, 0.6667, 0.1289], ["N", 0.8333, 1.0, 0.1289], ["N", 0.6667, 0.1667, 0.1289], ["N", 0.8333, 0.5, 0.1289], ["N", 0.0, 0.8333, 0.1289], ["N", 1.0, 0.3333, 0.1289], ["Ga", 0.1667, 0.6667, 0.1722], ["Ga", 0.3333, 1.0, 0.1722], ["Ga", 0.1667, 0.1667, 0.1722], ["Ga", 0.3333, 0.5, 0.1722], ["Ga", 0.5, 0.8333, 0.1722], ["Ga", 0.5, 0.3333, 0.1722], ["Ga", 0.6667, 0.6667, 0.1722], ["Ga", 0.8333, 1.0, 0.1722], ["Ga", 0.6667, 0.1667, 0.1722], ["Ga", 0.8333, 0.5, 0.1722], ["Ga", 0.0, 0.8333, 0.1722], ["Ga", 1.0, 0.3333, 0.1722], ["N", 0.0, 0.5, 0.1863], ["N", 0.1667, 0.8333, 0.1863], ["N", 0.0, 0.0, 0.1863], ["N", 0.1667, 0.3333, 0.1863], ["N", 0.3333, 0.6667, 0.1863], ["N", 0.3333, 0.1667, 0.1863], ["N", 0.5, 0.5, 0.1863], ["N", 0.6667, 0.8333, 0.1863], ["N", 0.5, 0.0, 0.1863], ["N", 0.6667, 0.3333, 0.1863], ["N", 0.8333, 0.6667, 0.1863], ["N", 0.8333, 0.1667, 0.1863], ["Ga", 0.0, 0.5, 0.2296], ["Ga", 0.1667, 0.8333, 0.2296], ["Ga", 0.0, 0.0, 0.2296], ["Ga", 0.1667, 0.3333, 0.2296], ["Ga", 0.3333, 0.6667, 0.2296], ["Ga", 0.3333, 0.1667, 0.2296], ["Ga", 0.5, 0.5, 0.2296], ["Ga", 0.6667, 0.8333, 0.2296], ["Ga", 0.5, 0.0, 0.2296], ["Ga", 0.6667, 0.3333, 0.2296], ["Ga", 0.8333, 0.6667, 0.2296], ["Ga", 0.8333, 0.1667, 0.2296], ["N", 0.1667, 0.6667, 0.2437], ["N", 0.3333, 1.0, 0.2437], ["N", 0.1667, 0.1667, 0.2437], ["N", 0.3333, 0.5, 0.2437], ["N", 0.5, 0.8333, 0.2437], ["N", 0.5, 0.3333, 0.2437], ["N", 0.6667, 0.6667, 0.2437], ["N", 0.8333, 1.0, 0.2437], ["N", 0.6667, 0.1667, 0.2437], ["N", 0.8333, 0.5, 0.2437], ["N", 0.0, 0.8333, 0.2437], ["N", 1.0, 0.3333, 0.2437], ["H", 0.3333, 1.0, 0.2663], ["H", 0.1667, 0.1667, 0.2663], ["H", 0.3333, 0.5, 0.2663], ["H", 0.5, 0.8333, 0.2663], ["H", 0.6667, 0.6667, 0.2663], ["H", 0.6667, 0.1667, 0.2663], ["H", 0.8333, 0.5, 0.2663], ["H", 0.0, 0.8333, 0.2663], ["H", 1.0, 0.3333, 0.2663], ["Hf", 0.987, 0.3675, 0.6985], ["Zr", 0.8755, 0.075, 0.7541], ["Zr", 0.518, 0.0712, 0.8638], ["O", 0.1732, 0.4574, 0.7158], ["Hf", 0.6625, 0.6569, 0.9364], ["O", 0.1849, 0.7352, 0.7111], ["Zr", 0.611, 0.6105, 0.8078], ["Zr", 0.8222, 0.7137, 0.8702], ["Hf", 0.3249, 0.507, 0.6841], ["O", 0.1719, 0.8491, 0.7691], ["O", 0.132, 0.7944, 0.9612], ["O", 0.6611, 0.5221, 0.714], ["O", 0.2491, 0.6171, 0.8458], ["O", 0.3557, 0.3394, 0.7085], ["O", 0.9886, 0.4838, 0.9613], ["O", 0.0789, 0.7971, 0.9083], ["Zr", 0.6507, 0.1481, 0.6857], ["O", 0.3153, 0.9618, 0.8764], ["O", 0.1475, 0.7971, 0.8307], ["O", 0.3953, 0.5078, 0.8775], ["O", 0.3161, 0.7111, 0.8956], ["O", 0.7118, 0.8503, 0.6589], ["O", 0.3546, 0.1895, 0.6608], ["N", 0.7362, 0.863, 0.7166], ["Zr", 0.4307, 0.4378, 0.7542], ["N", 0.232, 0.0213, 0.713], ["Zr", 0.9421, 0.9339, 0.8177], ["N", 0.6613, 0.9763, 0.7693], ["Zr", 0.607, 0.2977, 0.8096], ["O", 0.4322, 0.9118, 0.8281], ["N", 0.7536, 0.2952, 0.7735], ["O", 0.9493, 0.6213, 0.862], ["O", 0.1452, 0.3239, 0.962], ["Zr", 0.0017, 0.6454, 0.6833], ["Zr", 0.1412, 0.0096, 0.7561], ["O", 0.337, 0.7166, 0.7634], ["Hf", 0.3045, 0.3341, 0.9356], ["N", 0.6118, 0.2729, 0.8782], ["Zr", 0.3152, 0.9169, 0.6928], ["N", 0.1506, 0.0447, 0.8036], ["O", 0.0273, 0.9815, 0.9604], ["Hf", 0.0349, 0.1154, 0.8809], ["N", 0.8246, 0.7188, 0.8207], ["Hf", 0.1948, 0.2537, 0.8033], ["N", 0.002, 0.49, 0.6624], ["N", 0.53, 0.7324, 0.8274], ["O", 0.6549, 0.311, 0.6595], ["Hf", 0.5282, 0.3524, 0.6864], ["O", 0.1728, 0.1207, 0.9087], ["O", 0.4768, 0.6229, 0.714], ["Hf", 0.18, 0.4334, 0.8677], ["Hf", 0.4786, 0.7202, 0.8737], ["Hf", 0.6275, 0.9502, 0.8141], ["N", 0.0045, 0.2161, 0.7863], ["Hf", 0.9791, 0.3218, 0.9337], ["O", 0.2756, 0.2331, 0.7621], ["Zr", 0.5976, 0.1216, 0.7522], ["O", 0.4545, 0.102, 0.7809], ["O", 0.822, 0.1588, 0.6595], ["N", 0.6737, 0.8394, 0.9527], ["O", 0.8976, 0.118, 0.909], ["N", 0.5988, 0.2515, 0.717], ["Hf", 0.3189, 0.6278, 0.8035], ["N", 0.5131, 0.5149, 0.6627], ["Zr", 0.1896, 0.152, 0.6895], ["Zr", 0.7582, 0.454, 0.7464], ["O", 0.6731, 0.3783, 0.9607], ["O", 0.4466, 0.3137, 0.9106], ["Zr", 0.4398, 0.3331, 0.8662], ["O", 0.8427, 0.1643, 0.9612], ["Zr", 0.6961, 0.012, 0.9298], ["O", 0.0075, 0.5065, 0.9057], ["O", 0.1518, 0.353, 0.9085], ["N", 0.8134, 0.1624, 0.7154], ["Zr", 0.59, 0.2477, 0.9288], ["O", 0.3194, 0.1717, 0.9589], ["N", 0.9423, 0.5046, 0.7199], ["O", 0.3373, 0.6607, 0.6607], ["O", 0.0231, 0.1046, 0.7177], ["O", 0.8298, 0.6717, 0.9612], ["N", 0.956, 0.9191, 0.8647], ["O", 0.5968, 0.4844, 0.8429], ["O", 0.9167, 0.619, 0.7692], ["Zr", 0.8437, 0.3984, 0.8741], ["N", 0.1935, 0.2643, 0.8507], ["Zr", 0.1151, 0.6468, 0.7532], ["O", 0.8397, 0.6719, 0.6643], ["Hf", 0.9645, 0.6295, 0.9358], ["O", 0.5701, 0.6671, 0.7674], ["N", 0.9689, 0.3362, 0.853], ["Zr", 0.1681, 0.9785, 0.9376], ["O", 0.652, 0.7179, 0.8931], ["O", 0.0158, 0.0272, 0.6614], ["N", 0.4748, 0.5072, 0.9548], ["O", 0.5029, 0.9578, 0.7169], ["O", 0.667, 0.147, 0.8271], ["Hf", 0.9234, 0.3294, 0.8069], ["Zr", 0.9681, 0.6364, 0.8144], ["O", 0.1628, 0.8255, 0.6599], ["Zr", 0.5469, 0.801, 0.7403], ["N", 0.5421, 0.0581, 0.9499], ["Hf", 0.1838, 0.7576, 0.8751], ["O", 0.1691, 0.3278, 0.6629], ["O", 0.7919, 0.593, 0.9092], ["N", 0.0832, 0.5324, 0.7942], ["N", 0.5904, 0.4347, 0.7776], ["O", 0.5904, 0.9474, 0.886], ["N", 0.4203, 0.1834, 0.834], ["N", 0.3474, 0.4647, 0.7949], ["O", 0.8169, 0.0081, 0.826], ["Hf", 0.8514, 0.0169, 0.6867], ["O", 0.4844, 0.004, 0.6605], ["Zr", 0.6704, 0.6851, 0.6886], ["Zr", 0.3012, 0.9891, 0.8126], ["O", 0.8129, 0.4308, 0.8257], ["O", 0.9364, 0.9348, 0.7667], ["O", 0.784, 0.273, 0.9156]]}, "definitions": "The barrier for holes is the channel's valence edge less the insulator's, and that for electrons is the insulator's conduction edge less the channel's. By our own rule, the glass's valence edge passes over one filled level for every 20 anions, which in oxides usually puts it 0.2 to 0.7 eV under the highest, and with nitrogen can put it further. Its conduction edge passes over up to as many empty levels that are spread over fewer than ten atoms.", "run_times": ["r²SCAN and HSE06 on the channel's crystal (4 atoms): 11 s on 16 vCPUs (Intel Xeon).", "melt, quench and vibrations of the glass with PET-MAD, 6 runs (104 atoms): 1,977 to 2,547 s each on 4 vCPUs (AMD EPYC).", "r²SCAN relaxation of the glass in the DFT code, 6 runs (104 atoms): 116 to 1,051 s each on 16 vCPUs (AMD EPYC, Intel Xeon).", "levels of the glass in the DFT code, once with HSE06 and twice with dielectric-dependent PBE0, 6 runs (104 atoms): 361 to 613 s each on 16 vCPUs (AMD EPYC, Intel Xeon).", "melt and quench of the insulator on the channel with PET-MAD, 10 runs (285 atoms): 1,681 to 1,999 s each on 16 vCPUs (AMD EPYC).", "r²SCAN relaxation of the stack in the DFT code, 10 runs (375 atoms): 446 to 1,885 s each on 16 vCPUs (AMD EPYC, Intel Xeon)."]}